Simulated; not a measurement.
{"formula": "Sc3CSb", "space_group": "Cmcm", "property": "Bader charges", "method": {"name": "r²SCAN, with Bader's analysis of the density", "program": "our DFT code", "known_error": "In our tests on over 100 crystals, our DFT code's and VASP's mean charges of an element differed by 0.01 e in the median, and by about 0.3 e at most, in perchlorates, where our DFT code's match a calculation with all the electrons."}, "notes": ["Sites are numbered by element in the order of the structure's list, and are given only where an element's atoms differ by 0.05 e or more.", "A Bader charge is not an oxidation state: in a salt it's usually smaller, and in an alloy it also counts how the atoms share the space.", "Our own script averages the atoms' charges, and gives any maximum of the density on a bond between two like atoms of a non-metal or metalloid to those atoms.", "Electrons between the atoms, as in an electride, count as an atom's unless the density has a maximum there.", "The values leave out spin–orbit coupling."], "values": {"mean_charges_e": {"Sc": 1.45, "C": -2.37, "Sb": -1.83}, "charges_of_unlike_sites_e": {"Sc1": 1.34, "Sc2": 1.5}, "mean_basin_volumes_Å3": {"Sc": 12.5, "C": 19.0, "Sb": 37.6}, "electrons_outside_the_atoms_per_formula_unit": 0.14}, "structure": {"cell": {"a": 3.512, "b": 11.98, "c": 9.037}, "sites": [["Sc", "4c", 0, 0.036, 0.25], ["Sc", "8f", 0, 0.38, 0.0402], ["C", "4a", 0, 0, 0], ["Sb", "4c", 0, 0.7484, 0.25]], "relaxed_in": "r²SCAN", "starting_structure": "a calculated one from the Open Quantum Materials Database"}, "ground_state": {"method": "r²SCAN", "program": "our DFT code", "energy_above_hull_meV_per_atom": 35, "magnetic_order": "none"}, "notes_on_the_results": {"notes": ["The density has maxima away from the nuclei, whose 0.14 electrons per formula unit belong to no atom.", "The remaining notes are on the crystal's structure and ground state.", "The crystal lies 35 meV per atom above another structure of this formula, one from OQMD in space group Pm-3m."]}, "run_times": {"this_property": ["Our DFT code, r²SCAN single point with Bader charges (10 atoms, 450 k-points): 53 s on 4 vCPUs (Intel Xeon)."]}}